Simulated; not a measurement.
{"formula": "Cs3Li2NpBr9", "space_group": "P-3m1", "property": "orbital make-up of the electronic states", "method": {"name": "r²SCAN+U (U = 1 eV on Np), with Löwdin's projections of the states", "program": "dft", "known_error": "We haven't tested it with a U on an f shell, and without a U another choice of orbitals often changes a share by 10 to 60% of itself, and typically moves a centre by 0.1 eV, or by 0.3 for an early metal's d and 0.7 for a metal's p."}, "notes": ["The DFT code projects the states on free atoms' orbitals, made orthogonal by Löwdin's method, and our own script averages over energy, so counts and shares are approximate.", "A shell's centre is the mean energy of the middle 80% of its filled states, over all its element's atoms, and its marks are the means around their 10% and 90% points. Its count includes its share of the bonds, so a formally empty shell has one too.", "Energies are from the valence-band top, and states are counted down to −12 eV, or −17 for Cs 5p, Np 6d and Br 4p. A shell may have gaps between its marks, so its centre is a mean and needn't be a level. Weight in a distant band can pull a mark far out, and the centre too.", "The U lowers the filled states of the shell that it acts on and raises the empty ones, so these figures depend on its size.", "In reality the 5f states of Np are much changed by spin–orbit coupling and by correlation, which are left out, so their figures are only a rough guide.", "The shares of the highest filled and the lowest empty state are means over any states that are degenerate with them. Those within 0.3 eV can differ, since a flatter band nearby can outweigh that state.", "The rest of the states lies in shells that aren't named, such as most elements' outer s, or in no orbital, as between the atoms. Most metals' empty p shells aren't projected on, so their neighbours' counts and shares take in part of that weight.", "The empty d shell of Cs isn't projected on, so the other atoms' shares take in part of that weight.", "The d shell of Np is wide enough to take in part of the neighbours' states, so its weight in the filled states can be too high.", "These states are calculated without spin–orbit coupling, which would split Br 4p and Cs 5p.", "The remaining notes are on the crystal's structure and ground state.", "The ground state's moments on neptunium are the spins alone, without the orbital moments that spin–orbit coupling brings. The real moments on neptunium, and their order, may be quite different, or they may vanish.", "r²SCAN+U can choose the wrong magnetic order, or give one to a crystal that really has none."], "caution": "The crystal's structure or ground state is in some doubt; see the notes after the results.", "values": {"filled_shells": {"Cs 5p": {"electrons_per_atom": 6.0, "centre_eV": -6.87, "lower_mark_eV": -7.0, "upper_mark_eV": -6.7}, "Np 6d": {"electrons_per_atom": 2.3, "centre_eV": null, "lower_mark_eV": null, "upper_mark_eV": -2.0}, "Np 5f": {"electrons_per_atom": 3.8, "centre_eV": -1.43, "lower_mark_eV": -2.1, "upper_mark_eV": -0.7}, "Br 4p": {"electrons_per_atom": 5.5, "centre_eV": -1.45, "lower_mark_eV": -2.6, "upper_mark_eV": -0.4}}, "shares_within_0.3_eV_of_the_valence_band_top_percent": {"Br 4p": 98, "the rest": 1}, "shares_within_0.3_eV_of_the_conduction_band_bottom_percent": {"Np 5f": 83, "Br 4p": 15, "the rest": 2}, "shares_of_the_highest_filled_state_percent": {"Br 4p": 100}, "shares_of_the_lowest_empty_state_percent": {"Np 5f": 86, "Br 4p": 12, "the rest": 2}}, "structure": {"cell": {"a": 7.868, "c": 9.805}, "sites": [["Cs", "1a", 0, 0, 0], ["Cs", "2d", "1/3", "2/3", 0.3063], ["Li", "2d", "1/3", "2/3", 0.8988], ["Np", "1b", 0, 0, 0.5], ["Br", "3e", 0.5, 0, 0], ["Br", "6i", 0.1662, 0.8338, 0.6619]], "relaxed_in": "r²SCAN+U (U = 1 eV on Np)", "starting_structure": "a calculated one from the Alexandria database"}, "ground_state": {"method": "r²SCAN+U", "program": "dft", "energy_above_hull_meV_per_atom": 17, "magnetic_order": "antiferromagnetic", "kind_of_order_is_decided_in_this_method": false}, "notes_on_the_results": {"notes": ["Part of Np 6d lies far down, among the s bands, which pull its lower mark down to −14.0 eV, and can pull its centre too, which comes out at −4.10 eV, so neither is given as a value.", "The highest energy at which Cs 5p holds most of the states is −6.69 eV, and the next band begins 3.20 eV above that.", "The remaining notes are on the crystal's structure and ground state.", "The magnetic order is undecided, since the lowest states are too close to rank with confidence. The spins lie 7.9 Å or more apart and hardly couple, so they would be paramagnetic at all but the lowest temperatures.", "The electrons with a U may settle in several states, and this is the lowest that a search found in this cell."]}, "run_times": {"this_property": ["r²SCAN+U single point with density of states (30 atoms, 36 k-points, 168-point k-mesh for the density of states, spin-polarised): 6.5 min on 16 vCPUs (Intel Xeon)."]}}